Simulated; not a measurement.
{"material": "amorphous Si₀.₉B₀.₁O₀.₇₈N₀.₇₈ on 4H-SiC", "family": "amorphous insulators on GaN and silicon carbide", "design": {"channel": "4H-SiC", "host": "Si", "guest": "B", "share": 0.1, "nitrogen": 0.5}, "what": "one periodic stack of amorphous Si₀.₉B₀.₁O₀.₇₈N₀.₇₈ and 4H-SiC(0001), with two interfaces", "formula": "B5C120H24N43O43Si164", "method": "Quenched from the melt with the learned potential PET-MAD, and partly relaxed in r²SCAN with the channel's inner planes held. The barriers use this stack's line-up, HSE06 edges for the channel, and dielectric-dependent PBE0 edges for the vibrating glass. The channel is two mirrored halves, whose backs are capped with hydrogen and face each other across a gap.", "check_against_measurements": {"summary": "Barriers for holes were compared with 18 photoemission values from three groups, mostly of simple oxides on GaN. A change of insulator within one group's values was 0.63 eV off, against 1.03 eV for predicting no change, but among the metal oxides alone it was hardly better than predicting no change. Barriers for electrons failed the same check (1.6 eV off, no better than no change), and oxynitrides, the interface's own dipole and the other properties are unchecked.", "properties": {"barrier for holes": {"bar": "missed, with an error in a change of 0.63 eV, where 0.5 was allowed and predicting no change gives 1.03", "least_change_taken_as_resolved": "0.65 eV"}}, "failed": {"barrier for electrons": "an error in a change of 1.63 eV, against a bar of 0.50 and 1.60 for predicting no change"}}, "known_limit": "Against 12 measured cases on GaN and SiC, ten of this method's conduction edges were within about 0.8 eV, as often high as low. MgO's was about 3 eV too low, and that of an oxide of Al and Ti 1.5 eV too high. So a change in the barrier for electrons between insulators was no better than predicting none.", "caveats": ["By our own rule, a cell is partly crystallised if its cations' strongest Bragg peak is over half a perfect crystal's. Glassy ones have 0.15 to 0.4 of it, and some lie between.", "The hybrid's gaps of these glasses can miss those of real films by about 2 eV either way. Silica's is 9.9 eV against a measured 8.9 (Afanas'ev and Stesmans, 2000), and MgO's barriers on GaN are 2.3 eV for holes and 0.1 for electrons, against a measured 1.2 and 2.8 (Supardan and colleagues, 2019)."], "against_photoemission": "This very pair wasn't compared. In the check's SiO₂ on 4H-SiC, the insulator's conduction edge over the channel's valence edge is 0.13 eV above one group's measured value, and the barrier for holes is 0.88 eV above one group's measured value. Nitrogen moves the valence edge, and this design may miss by another amount.", "quench_ps": 13.8, "partly_crystallised": false, "strongest_bragg_peak_of_the_cations": 0.158, "barriers_ev": {"electrons": 0.664, "holes": 2.193}, "r2scan_gap_at_one_k_point_ev": 2.367, "largest_force_left_ev_angstrom": 0.109, "structure_from_learned_potential": {"lattice_angstrom": [[9.228, 5.328, 0.0], [-9.228, 5.328, 0.0], [0.0, 0.0, 45.519]], "sites_fractional": [["Si", 0.9945, 0.5024, 0.6009], ["Si", 0.1673, 0.8354, 0.606], ["Si", 0.005, 0.0026, 0.6008], ["Si", 0.1786, 0.3435, 0.6038], ["Si", 0.329, 0.6668, 0.6009], ["Si", 0.337, 0.1717, 0.6018], ["Si", 0.5057, 0.5166, 0.6001], ["Si", 0.6753, 0.8504, 0.603], ["Si", 0.5016, 0.007, 0.6038], ["Si", 0.6705, 0.3411, 0.6027], ["Si", 0.8336, 0.6707, 0.601], ["Si", 0.8365, 0.1711, 0.6031], ["C", 0.1646, 0.6704, 0.5879], ["C", 0.3337, 0.0023, 0.5895], ["C", 0.1707, 0.1736, 0.5888], ["C", 0.3349, 0.505, 0.5867], ["C", 0.501, 0.8386, 0.5901], ["C", 0.5035, 0.3419, 0.5891], ["C", 0.6731, 0.6811, 0.5873], ["C", 0.8395, 0.009, 0.5879], ["C", 0.669, 0.172, 0.5892], ["C", 0.8317, 0.5033, 0.5867], ["C", 0.0036, 0.8354, 0.5884], ["C", 0.0051, 0.3375, 0.5903], ["Si", 0.1659, 0.6679, 0.5469], ["Si", 0.3328, 0.9994, 0.5475], ["Si", 0.1674, 0.1683, 0.547], ["Si", 0.3329, 0.5003, 0.5461], ["Si", 0.5002, 0.8342, 0.5475], ["Si", 0.5009, 0.3347, 0.5471], ["Si", 0.668, 0.6698, 0.5464], ["Si", 0.8341, 0.0011, 0.5467], ["Si", 0.6669, 0.1676, 0.5473], ["Si", 0.8329, 0.5005, 0.5462], ["Si", 0.0011, 0.8331, 0.547], ["Si", 0.0013, 0.3338, 0.5475], ["C", 0.1667, 0.5, 0.533], ["C", 0.3333, 0.8333, 0.533], ["C", 0.1667, 1.0, 0.533], ["C", 0.3333, 0.3333, 0.533], ["C", 0.5, 0.6667, 0.533], ["C", 0.5, 0.1667, 0.533], ["C", 0.6667, 0.5, 0.533], ["C", 0.8333, 0.8333, 0.533], ["C", 0.6667, 1.0, 0.533], ["C", 0.8333, 0.3333, 0.533], ["C", 0.0, 0.6667, 0.533], ["C", 0.0, 0.1667, 0.533], ["Si", 0.1667, 0.5, 0.4914], ["Si", 0.3333, 0.8333, 0.4914], ["Si", 0.1667, 1.0, 0.4914], ["Si", 0.3333, 0.3333, 0.4914], ["Si", 0.5, 0.6667, 0.4914], ["Si", 0.5, 0.1667, 0.4914], ["Si", 0.6667, 0.5, 0.4914], ["Si", 0.8333, 0.8333, 0.4914], ["Si", 0.6667, 1.0, 0.4914], ["Si", 0.8333, 0.3333, 0.4914], ["Si", 0.0, 0.6667, 0.4914], ["Si", 0.0, 0.1667, 0.4914], ["C", 0.1667, 0.6667, 0.4776], ["C", 0.3333, 0.0, 0.4776], ["C", 0.1667, 0.1667, 0.4776], ["C", 0.3333, 0.5, 0.4776], ["C", 0.5, 0.8333, 0.4776], ["C", 0.5, 0.3333, 0.4776], ["C", 0.6667, 0.6667, 0.4776], ["C", 0.8333, 0.0, 0.4776], ["C", 0.6667, 0.1667, 0.4776], ["C", 0.8333, 0.5, 0.4776], ["C", 0.0, 0.8333, 0.4776], ["C", 0.0, 0.3333, 0.4776], ["Si", 0.1667, 0.6667, 0.4361], ["Si", 0.3333, 0.0, 0.4361], ["Si", 0.1667, 0.1667, 0.4361], ["Si", 0.3333, 0.5, 0.4361], ["Si", 0.5, 0.8333, 0.4361], ["Si", 0.5, 0.3333, 0.4361], ["Si", 0.6667, 0.6667, 0.4361], ["Si", 0.8333, 0.0, 0.4361], ["Si", 0.6667, 0.1667, 0.4361], ["Si", 0.8333, 0.5, 0.4361], ["Si", 0.0, 0.8333, 0.4361], ["Si", 0.0, 0.3333, 0.4361], ["C", 1.0, 0.5, 0.4224], ["C", 0.1667, 0.8333, 0.4224], ["C", 0.0, 0.0, 0.4224], ["C", 0.1667, 0.3333, 0.4224], ["C", 0.3333, 0.6667, 0.4224], ["C", 0.3333, 0.1667, 0.4224], ["C", 0.5, 0.5, 0.4224], ["C", 0.6667, 0.8333, 0.4224], ["C", 0.5, 1.0, 0.4224], ["C", 0.6667, 0.3333, 0.4224], ["C", 0.8333, 0.6667, 0.4224], ["C", 0.8333, 0.1667, 0.4224], ["Si", 1.0, 0.5, 0.3808], ["Si", 0.1667, 0.8333, 0.3808], ["Si", 0.0, 0.0, 0.3808], ["Si", 0.1667, 0.3333, 0.3808], ["Si", 0.3333, 0.6667, 0.3808], ["Si", 0.3333, 0.1667, 0.3808], ["Si", 0.5, 0.5, 0.3808], ["Si", 0.6667, 0.8333, 0.3808], ["Si", 0.5, 1.0, 0.3808], ["Si", 0.6667, 0.3333, 0.3808], ["Si", 0.8333, 0.6667, 0.3808], ["Si", 0.8333, 0.1667, 0.3808], ["C", 0.1667, 0.6667, 0.3669], ["C", 0.3333, 0.0, 0.3669], ["C", 0.1667, 0.1667, 0.3669], ["C", 0.3333, 0.5, 0.3669], ["C", 0.5, 0.8333, 0.3669], ["C", 0.5, 0.3333, 0.3669], ["C", 0.6667, 0.6667, 0.3669], ["C", 0.8333, 0.0, 0.3669], ["C", 0.6667, 0.1667, 0.3669], ["C", 0.8333, 0.5, 0.3669], ["C", 0.0, 0.8333, 0.3669], ["C", 0.0, 0.3333, 0.3669], ["H", 0.1667, 0.6667, 0.3434], ["H", 0.3333, 0.0, 0.3434], ["H", 0.1667, 0.1667, 0.3434], ["H", 0.3333, 0.5, 0.3434], ["H", 0.5, 0.8333, 0.3434], ["H", 0.5, 0.3333, 0.3434], ["H", 0.6667, 0.6667, 0.3434], ["H", 0.8333, 0.0, 0.3434], ["H", 0.6667, 0.1667, 0.3434], ["H", 0.8333, 0.5, 0.3434], ["H", 0.0, 0.8333, 0.3434], ["H", 0.0, 0.3333, 0.3434], ["Si", 0.0043, 0.5029, 0.9993], ["Si", 0.1722, 0.8304, 0.9985], ["Si", 0.9983, 0.9999, 0.9993], ["Si", 0.1698, 0.3348, 0.0003], ["Si", 0.3357, 0.6629, 0.0012], ["Si", 0.3348, 0.1628, 0.9997], ["Si", 0.4993, 0.5011, 0.9994], ["Si", 0.6716, 0.8464, 0.9979], ["Si", 0.4972, 0.9956, 0.9995], ["Si", 0.6679, 0.3343, 0.999], ["Si", 0.8324, 0.6653, 0.9997], ["Si", 0.8364, 0.1705, 0.0018], ["C", 0.1691, 0.6647, 0.0141], ["C", 0.3335, 0.998, 0.0139], ["C", 0.1673, 0.1655, 0.0127], ["C", 0.335, 0.4978, 0.0153], ["C", 0.5018, 0.8319, 0.0139], ["C", 0.5014, 0.3344, 0.0126], ["C", 0.6671, 0.6715, 0.0119], ["C", 0.8364, 0.0035, 0.0144], ["C", 0.6655, 0.1659, 0.0135], ["C", 0.8351, 0.5003, 0.0137], ["C", 0.0023, 0.8331, 0.0121], ["C", 0.004, 0.3367, 0.0142], ["Si", 0.1668, 0.6661, 0.0553], ["Si", 0.3332, 0.9993, 0.0551], ["Si", 0.1666, 0.1662, 0.0549], ["Si", 0.3337, 0.4997, 0.0559], ["Si", 0.5007, 0.8331, 0.0552], ["Si", 0.5005, 0.3336, 0.0548], ["Si", 0.6663, 0.6679, 0.0545], ["Si", 0.8334, 0.0002, 0.0555], ["Si", 0.666, 0.1665, 0.055], ["Si", 0.8338, 0.5, 0.0551], ["Si", 0.0007, 0.8333, 0.0545], ["Si", 0.0011, 0.3346, 0.0555], ["C", 0.1667, 0.5, 0.069], ["C", 0.3333, 0.8333, 0.069], ["C", 0.1667, 1.0, 0.069], ["C", 0.3333, 0.3333, 0.069], ["C", 0.5, 0.6667, 0.069], ["C", 0.5, 0.1667, 0.069], ["C", 0.6667, 0.5, 0.069], ["C", 0.8333, 0.8333, 0.069], ["C", 0.6667, 1.0, 0.069], ["C", 0.8333, 0.3333, 0.069], ["C", 0.0, 0.6667, 0.069], ["C", 0.0, 0.1667, 0.069], ["Si", 0.1667, 0.5, 0.1106], ["Si", 0.3333, 0.8333, 0.1106], ["Si", 0.1667, 1.0, 0.1106], ["Si", 0.3333, 0.3333, 0.1106], ["Si", 0.5, 0.6667, 0.1106], ["Si", 0.5, 0.1667, 0.1106], ["Si", 0.6667, 0.5, 0.1106], ["Si", 0.8333, 0.8333, 0.1106], ["Si", 0.6667, 1.0, 0.1106], ["Si", 0.8333, 0.3333, 0.1106], ["Si", 0.0, 0.6667, 0.1106], ["Si", 0.0, 0.1667, 0.1106], ["C", 0.1667, 0.6667, 0.1245], ["C", 0.3333, 0.0, 0.1245], ["C", 0.1667, 0.1667, 0.1245], ["C", 0.3333, 0.5, 0.1245], ["C", 0.5, 0.8333, 0.1245], ["C", 0.5, 0.3333, 0.1245], ["C", 0.6667, 0.6667, 0.1245], ["C", 0.8333, 0.0, 0.1245], ["C", 0.6667, 0.1667, 0.1245], ["C", 0.8333, 0.5, 0.1245], ["C", 0.0, 0.8333, 0.1245], ["C", 0.0, 0.3333, 0.1245], ["Si", 0.1667, 0.6667, 0.166], ["Si", 0.3333, 0.0, 0.166], ["Si", 0.1667, 0.1667, 0.166], ["Si", 0.3333, 0.5, 0.166], ["Si", 0.5, 0.8333, 0.166], ["Si", 0.5, 0.3333, 0.166], ["Si", 0.6667, 0.6667, 0.166], ["Si", 0.8333, 0.0, 0.166], ["Si", 0.6667, 0.1667, 0.166], ["Si", 0.8333, 0.5, 0.166], ["Si", 0.0, 0.8333, 0.166], ["Si", 0.0, 0.3333, 0.166], ["C", 1.0, 0.5, 0.1797], ["C", 0.1667, 0.8333, 0.1797], ["C", 0.0, 0.0, 0.1797], ["C", 0.1667, 0.3333, 0.1797], ["C", 0.3333, 0.6667, 0.1797], ["C", 0.3333, 0.1667, 0.1797], ["C", 0.5, 0.5, 0.1797], ["C", 0.6667, 0.8333, 0.1797], ["C", 0.5, 1.0, 0.1797], ["C", 0.6667, 0.3333, 0.1797], ["C", 0.8333, 0.6667, 0.1797], ["C", 0.8333, 0.1667, 0.1797], ["Si", 1.0, 0.5, 0.2213], ["Si", 0.1667, 0.8333, 0.2213], ["Si", 0.0, 0.0, 0.2213], ["Si", 0.1667, 0.3333, 0.2213], ["Si", 0.3333, 0.6667, 0.2213], ["Si", 0.3333, 0.1667, 0.2213], ["Si", 0.5, 0.5, 0.2213], ["Si", 0.6667, 0.8333, 0.2213], ["Si", 0.5, 1.0, 0.2213], ["Si", 0.6667, 0.3333, 0.2213], ["Si", 0.8333, 0.6667, 0.2213], ["Si", 0.8333, 0.1667, 0.2213], ["C", 0.1667, 0.6667, 0.2351], ["C", 0.3333, 0.0, 0.2351], ["C", 0.1667, 0.1667, 0.2351], ["C", 0.3333, 0.5, 0.2351], ["C", 0.5, 0.8333, 0.2351], ["C", 0.5, 0.3333, 0.2351], ["C", 0.6667, 0.6667, 0.2351], ["C", 0.8333, 0.0, 0.2351], ["C", 0.6667, 0.1667, 0.2351], ["C", 0.8333, 0.5, 0.2351], ["C", 0.0, 0.8333, 0.2351], ["C", 0.0, 0.3333, 0.2351], ["H", 0.1667, 0.6667, 0.2586], ["H", 0.3333, 0.0, 0.2586], ["H", 0.1667, 0.1667, 0.2586], ["H", 0.3333, 0.5, 0.2586], ["H", 0.5, 0.8333, 0.2586], ["H", 0.5, 0.3333, 0.2586], ["H", 0.6667, 0.6667, 0.2586], ["H", 0.8333, 0.0, 0.2586], ["H", 0.6667, 0.1667, 0.2586], ["H", 0.8333, 0.5, 0.2586], ["H", 0.0, 0.8333, 0.2586], ["H", 0.0, 0.3333, 0.2586], ["N", 0.8059, 0.9194, 0.8373], ["Si", 0.6669, 0.5274, 0.8753], ["Si", 0.0996, 0.7863, 0.7532], ["N", 0.7755, 0.2834, 0.9153], ["N", 0.1458, 0.635, 0.6875], ["O", 0.976, 0.0004, 0.9636], ["O", 0.6765, 0.0024, 0.8815], ["O", 0.3196, 0.484, 0.9143], ["O", 0.8064, 0.1614, 0.7989], ["O", 0.8795, 0.1849, 0.7291], ["O", 0.3229, 0.977, 0.9162], ["O", 0.8294, 0.1568, 0.639], ["Si", 0.6329, 0.8786, 0.7548], ["N", 0.6691, 0.6916, 0.6872], ["Si", 0.6752, 0.6958, 0.6501], ["N", 0.9965, 0.496, 0.9601], ["O", 0.4588, 0.7661, 0.7728], ["Si", 0.003, 0.4896, 0.7809], ["O", 0.3373, 0.6376, 0.9653], ["Si", 0.1633, 0.5017, 0.8335], ["Si", 0.9807, 0.2338, 0.7946], ["O", 0.5149, 0.0194, 0.6396], ["N", 0.1705, 0.5839, 0.8004], ["Si", 0.2237, 0.551, 0.7059], ["N", 0.3878, 0.5889, 0.6888], ["Si", 0.3299, 0.1192, 0.9296], ["N", 0.687, 0.8971, 0.9602], ["Si", 0.2517, 0.2251, 0.8418], ["Si", 0.8313, 0.5058, 0.7289], ["Si", 0.2779, 0.6981, 0.7751], ["O", 0.2945, 0.1552, 0.7744], ["Si", 0.6594, 0.8116, 0.8137], ["Si", 0.8259, 0.6694, 0.9289], ["O", 0.5971, 0.3862, 0.7875], ["N", 0.0237, 0.3533, 0.7661], ["B", 0.0085, 0.3094, 0.7358], ["Si", 0.6263, 0.073, 0.7941], ["O", 0.1757, 0.8512, 0.723], ["O", 0.7429, 0.3249, 0.7333], ["O", 0.0662, 0.3293, 0.8235], ["O", 0.0446, 0.1236, 0.793], ["Si", 0.3712, 0.4754, 0.6594], ["O", 0.4167, 0.3741, 0.678], ["N", 0.5961, 0.9404, 0.8193], ["N", 0.5113, 0.5655, 0.636], ["O", 0.3433, 0.1679, 0.6371], ["N", 0.0438, 0.5409, 0.8538], ["N", 0.3752, 0.3492, 0.8196], ["Si", 0.7762, 0.0339, 0.665], ["O", 0.0141, 0.977, 0.8763], ["O", 0.0186, 0.9935, 0.6357], ["N", 0.5518, 0.634, 0.8172], ["Si", 0.647, 0.341, 0.9255], ["N", 0.1956, 0.2606, 0.8731], ["O", 0.4757, 0.4956, 0.963], ["Si", 0.1039, 0.7221, 0.8499], ["Si", 0.8886, 0.845, 0.8578], ["N", 0.9913, 0.8253, 0.6864], ["O", 0.2876, 0.6362, 0.6362], ["Si", 0.8462, 0.9605, 0.9398], ["O", 0.3543, 0.9032, 0.6866], ["N", 0.8241, 0.5332, 0.6916], ["N", 0.1832, 0.1255, 0.6846], ["Si", 0.7177, 0.1591, 0.7252], ["N", 0.5518, 0.7563, 0.7272], ["Si", 0.7313, 0.0315, 0.8471], ["O", 0.4778, 0.174, 0.6847], ["Si", 0.7383, 0.4884, 0.809], ["N", 0.485, 0.9668, 0.9628], ["O", 0.9774, 0.6832, 0.9185], ["N", 0.6911, 0.3391, 0.9616], ["N", 0.9904, 0.5909, 0.7529], ["O", 0.8177, 0.6541, 0.9642], ["O", 0.8525, 0.1978, 0.966], ["O", 0.09, 0.1329, 0.7374], ["Si", 0.0861, 0.6604, 0.9404], ["N", 0.1676, 0.8085, 0.6435], ["N", 0.319, 0.5273, 0.8488], ["Si", 0.3435, 0.9943, 0.8284], ["Si", 0.8351, 0.7572, 0.7684], ["Si", 0.8247, 0.6961, 0.6997], ["B", 0.5371, 0.6772, 0.7001], ["Si", 0.8451, 0.3315, 0.9506], ["O", 0.7509, 0.7008, 0.8704], ["N", 0.2743, 0.8331, 0.8418], ["N", 0.8647, 0.432, 0.8061], ["N", 0.7387, 0.845, 0.7768], ["O", 0.1876, 0.1269, 0.9202], ["N", 0.7016, 0.8675, 0.6418], ["Si", 0.1718, 0.8151, 0.6875], ["Si", 0.3417, 0.8565, 0.9358], ["O", 0.2212, 0.695, 0.919], ["N", 0.1845, 0.8084, 0.9621], ["N", 0.7269, 0.454, 0.8475], ["N", 0.7943, 0.6505, 0.7369], ["N", 0.0225, 0.8821, 0.7674], ["Si", 0.3338, 0.4459, 0.8807], ["Si", 0.355, 0.2064, 0.6717], ["O", 0.81, 0.6526, 0.7967], ["N", 0.9224, 0.0542, 0.6848], ["N", 0.9789, 0.5095, 0.6387], ["N", 0.6242, 0.0369, 0.7556], ["Si", 0.0726, 0.1202, 0.8968], ["B", 0.425, 0.6981, 0.7438], ["Si", 0.0248, 0.9825, 0.6707], ["O", 0.3399, 0.1518, 0.9643], ["N", 0.4858, 0.1172, 0.8074], ["Si", 0.4993, 0.039, 0.6748], ["O", 0.2213, 0.3668, 0.6401], ["N", 0.6625, 0.0697, 0.6906], ["O", 0.4886, 0.8436, 0.9231], ["B", 0.5625, 0.9057, 0.9483], ["N", 0.8035, 0.6491, 0.6386], ["O", 0.6918, 0.3599, 0.6388], ["Si", 0.4361, 0.2553, 0.7958], ["Si", 0.8611, 0.3991, 0.8445], ["Si", 0.331, 0.4948, 0.95], ["N", 0.9187, 0.1111, 0.9125], ["Si", 0.1165, 0.0711, 0.7672], ["Si", 0.826, 0.5081, 0.654], ["O", 0.4804, 0.2483, 0.9153], ["O", 0.2491, 0.0743, 0.8363], ["O", 0.4914, 0.4605, 0.8747], ["O", 0.1898, 0.3535, 0.9642], ["N", 0.1098, 0.3611, 0.7109], ["B", 0.4288, 0.5183, 0.8274], ["Si", 0.0795, 0.1829, 0.7035], ["Si", 0.801, 0.1647, 0.8944], ["O", 0.2409, 0.8272, 0.7747], ["N", 0.276, 0.622, 0.741], ["Si", 0.1471, 0.641, 0.6503], ["N", 0.8245, 0.2276, 0.8572], ["O", 0.9873, 0.7724, 0.8453], ["O", 0.8254, 0.8184, 0.9215], ["N", 0.7034, 0.5106, 0.9112]]}, "structure_after_r2scan": {"lattice_angstrom": [[9.228, 5.328, 0.0], [-9.228, 5.328, 0.0], [0.0, 0.0, 45.519]], "sites_fractional": [["Si", 0.9909, 0.4976, 0.6007], ["Si", 0.1645, 0.8312, 0.6059], ["Si", 0.0024, 0.9989, 0.6007], ["Si", 0.1753, 0.339, 0.6035], ["Si", 0.3262, 0.6626, 0.6008], ["Si", 0.334, 0.1676, 0.6018], ["Si", 0.5017, 0.511, 0.6], ["Si", 0.6717, 0.8455, 0.6029], ["Si", 0.4987, 0.0029, 0.6037], ["Si", 0.667, 0.3361, 0.6023], ["Si", 0.8302, 0.6662, 0.601], ["Si", 0.8336, 0.1665, 0.6032], ["C", 0.1621, 0.6668, 0.5879], ["C", 0.3315, 0.999, 0.5896], ["C", 0.1682, 0.1696, 0.5888], ["C", 0.3322, 0.5014, 0.5866], ["C", 0.498, 0.8348, 0.5902], ["C", 0.5005, 0.3377, 0.5891], ["C", 0.6696, 0.6764, 0.5873], ["C", 0.837, 0.0049, 0.588], ["C", 0.6666, 0.1679, 0.5893], ["C", 0.8289, 0.4995, 0.5866], ["C", 0.0007, 0.8317, 0.5885], ["C", 0.0022, 0.3336, 0.5903], ["Si", 0.1654, 0.6672, 0.5468], ["Si", 0.3323, 0.9987, 0.5475], ["Si", 0.167, 0.1676, 0.547], ["Si", 0.3324, 0.4997, 0.5461], ["Si", 0.4996, 0.8335, 0.5474], ["Si", 0.5003, 0.334, 0.547], ["Si", 0.6676, 0.6692, 0.5464], ["Si", 0.8337, 0.0006, 0.5467], ["Si", 0.6665, 0.1668, 0.5473], ["Si", 0.8325, 0.5, 0.5461], ["Si", 0.0006, 0.8323, 0.547], ["Si", 0.0008, 0.3328, 0.5474], ["C", 0.1667, 0.5, 0.533], ["C", 0.3333, 0.8333, 0.533], ["C", 0.1667, 1.0, 0.533], ["C", 0.3333, 0.3333, 0.533], ["C", 0.5, 0.6667, 0.533], ["C", 0.5, 0.1667, 0.533], ["C", 0.6667, 0.5, 0.533], ["C", 0.8333, 0.8333, 0.533], ["C", 0.6667, 1.0, 0.533], ["C", 0.8333, 0.3333, 0.533], ["C", 0.0, 0.6667, 0.533], ["C", 0.0, 0.1667, 0.533], ["Si", 0.1667, 0.5, 0.4914], ["Si", 0.3333, 0.8333, 0.4914], ["Si", 0.1667, 1.0, 0.4914], ["Si", 0.3333, 0.3333, 0.4914], ["Si", 0.5, 0.6667, 0.4914], ["Si", 0.5, 0.1667, 0.4914], ["Si", 0.6667, 0.5, 0.4914], ["Si", 0.8333, 0.8333, 0.4914], ["Si", 0.6667, 1.0, 0.4914], ["Si", 0.8333, 0.3333, 0.4914], ["Si", 0.0, 0.6667, 0.4914], ["Si", 0.0, 0.1667, 0.4914], ["C", 0.1667, 0.6667, 0.4776], ["C", 0.3333, 0.0, 0.4776], ["C", 0.1667, 0.1667, 0.4776], ["C", 0.3333, 0.5, 0.4776], ["C", 0.5, 0.8333, 0.4776], ["C", 0.5, 0.3333, 0.4776], ["C", 0.6667, 0.6667, 0.4776], ["C", 0.8333, 0.0, 0.4776], ["C", 0.6667, 0.1667, 0.4776], ["C", 0.8333, 0.5, 0.4776], ["C", 0.0, 0.8333, 0.4776], ["C", 0.0, 0.3333, 0.4776], ["Si", 0.1667, 0.6667, 0.4361], ["Si", 0.3333, 0.0, 0.4361], ["Si", 0.1667, 0.1667, 0.4361], ["Si", 0.3333, 0.5, 0.4361], ["Si", 0.5, 0.8333, 0.4361], ["Si", 0.5, 0.3333, 0.4361], ["Si", 0.6667, 0.6667, 0.4361], ["Si", 0.8333, 0.0, 0.4361], ["Si", 0.6667, 0.1667, 0.4361], ["Si", 0.8333, 0.5, 0.4361], ["Si", 0.0, 0.8333, 0.4361], ["Si", 0.0, 0.3333, 0.4361], ["C", 1.0, 0.5, 0.4224], ["C", 0.1667, 0.8333, 0.4224], ["C", 0.0, 0.0, 0.4224], ["C", 0.1667, 0.3333, 0.4224], ["C", 0.3333, 0.6667, 0.4224], ["C", 0.3333, 0.1667, 0.4224], ["C", 0.5, 0.5, 0.4224], ["C", 0.6667, 0.8333, 0.4224], ["C", 0.5, 1.0, 0.4224], ["C", 0.6667, 0.3333, 0.4224], ["C", 0.8333, 0.6667, 0.4224], ["C", 0.8333, 0.1667, 0.4224], ["Si", 1.0, 0.5, 0.3808], ["Si", 0.1667, 0.8333, 0.3808], ["Si", 0.0, 0.0, 0.3808], ["Si", 0.1667, 0.3333, 0.3808], ["Si", 0.3333, 0.6667, 0.3808], ["Si", 0.3333, 0.1667, 0.3808], ["Si", 0.5, 0.5, 0.3808], ["Si", 0.6667, 0.8333, 0.3808], ["Si", 0.5, 1.0, 0.3808], ["Si", 0.6667, 0.3333, 0.3808], ["Si", 0.8333, 0.6667, 0.3808], ["Si", 0.8333, 0.1667, 0.3808], ["C", 0.1667, 0.6667, 0.3669], ["C", 0.3333, 0.0, 0.3669], ["C", 0.1667, 0.1667, 0.3669], ["C", 0.3333, 0.5, 0.3669], ["C", 0.5, 0.8333, 0.3669], ["C", 0.5, 0.3333, 0.3669], ["C", 0.6667, 0.6667, 0.3669], ["C", 0.8333, 0.0, 0.3669], ["C", 0.6667, 0.1667, 0.3669], ["C", 0.8333, 0.5, 0.3669], ["C", 0.0, 0.8333, 0.3669], ["C", 0.0, 0.3333, 0.3669], ["H", 0.1667, 0.6667, 0.3434], ["H", 0.3333, 0.0, 0.3434], ["H", 0.1667, 0.1667, 0.3434], ["H", 0.3333, 0.5, 0.3434], ["H", 0.5, 0.8333, 0.3434], ["H", 0.5, 0.3333, 0.3434], ["H", 0.6667, 0.6667, 0.3434], ["H", 0.8333, 0.0, 0.3434], ["H", 0.6667, 0.1667, 0.3434], ["H", 0.8333, 0.5, 0.3434], ["H", 0.0, 0.8333, 0.3434], ["H", 0.0, 0.3333, 0.3434], ["Si", 0.0017, 0.4997, 0.9995], ["Si", 0.1693, 0.8275, 0.9985], ["Si", 0.9959, 0.997, 0.9996], ["Si", 0.1678, 0.332, 0.0006], ["Si", 0.3335, 0.6604, 0.0015], ["Si", 0.3325, 0.1601, 0.9997], ["Si", 0.4974, 0.4986, 0.9996], ["Si", 0.6696, 0.8429, 0.9985], ["Si", 0.4954, 0.9929, 0.9996], ["Si", 0.6657, 0.3315, 0.9993], ["Si", 0.8305, 0.6629, 0.9998], ["Si", 0.8347, 0.1682, 0.0021], ["C", 0.1672, 0.6627, 0.0141], ["C", 0.3316, 0.9959, 0.0138], ["C", 0.1657, 0.163, 0.0125], ["C", 0.3333, 0.4959, 0.0153], ["C", 0.4999, 0.8296, 0.0141], ["C", 0.499, 0.3318, 0.0124], ["C", 0.6657, 0.6688, 0.012], ["C", 0.8347, 0.0016, 0.0146], ["C", 0.664, 0.1637, 0.0136], ["C", 0.8332, 0.4982, 0.0136], ["C", 0.0001, 0.8307, 0.0122], ["C", 0.0025, 0.3344, 0.0142], ["Si", 0.1663, 0.6655, 0.0553], ["Si", 0.3328, 0.9988, 0.055], ["Si", 0.1663, 0.1657, 0.0549], ["Si", 0.3334, 0.4993, 0.0559], ["Si", 0.5003, 0.8325, 0.0553], ["Si", 0.5, 0.3331, 0.0548], ["Si", 0.666, 0.6674, 0.0546], ["Si", 0.8332, 0.9999, 0.0556], ["Si", 0.6655, 0.1658, 0.0551], ["Si", 0.8335, 0.4996, 0.0551], ["Si", 0.0004, 0.8329, 0.0545], ["Si", 0.001, 0.3343, 0.0555], ["C", 0.1667, 0.5, 0.069], ["C", 0.3333, 0.8333, 0.069], ["C", 0.1667, 1.0, 0.069], ["C", 0.3333, 0.3333, 0.069], ["C", 0.5, 0.6667, 0.069], ["C", 0.5, 0.1667, 0.069], ["C", 0.6667, 0.5, 0.069], ["C", 0.8333, 0.8333, 0.069], ["C", 0.6667, 1.0, 0.069], ["C", 0.8333, 0.3333, 0.069], ["C", 0.0, 0.6667, 0.069], ["C", 0.0, 0.1667, 0.069], ["Si", 0.1667, 0.5, 0.1106], ["Si", 0.3333, 0.8333, 0.1106], ["Si", 0.1667, 1.0, 0.1106], ["Si", 0.3333, 0.3333, 0.1106], ["Si", 0.5, 0.6667, 0.1106], ["Si", 0.5, 0.1667, 0.1106], ["Si", 0.6667, 0.5, 0.1106], ["Si", 0.8333, 0.8333, 0.1106], ["Si", 0.6667, 1.0, 0.1106], ["Si", 0.8333, 0.3333, 0.1106], ["Si", 0.0, 0.6667, 0.1106], ["Si", 0.0, 0.1667, 0.1106], ["C", 0.1667, 0.6667, 0.1245], ["C", 0.3333, 0.0, 0.1245], ["C", 0.1667, 0.1667, 0.1245], ["C", 0.3333, 0.5, 0.1245], ["C", 0.5, 0.8333, 0.1245], ["C", 0.5, 0.3333, 0.1245], ["C", 0.6667, 0.6667, 0.1245], ["C", 0.8333, 0.0, 0.1245], ["C", 0.6667, 0.1667, 0.1245], ["C", 0.8333, 0.5, 0.1245], ["C", 0.0, 0.8333, 0.1245], ["C", 0.0, 0.3333, 0.1245], ["Si", 0.1667, 0.6667, 0.166], ["Si", 0.3333, 0.0, 0.166], ["Si", 0.1667, 0.1667, 0.166], ["Si", 0.3333, 0.5, 0.166], ["Si", 0.5, 0.8333, 0.166], ["Si", 0.5, 0.3333, 0.166], ["Si", 0.6667, 0.6667, 0.166], ["Si", 0.8333, 0.0, 0.166], ["Si", 0.6667, 0.1667, 0.166], ["Si", 0.8333, 0.5, 0.166], ["Si", 0.0, 0.8333, 0.166], ["Si", 0.0, 0.3333, 0.166], ["C", 1.0, 0.5, 0.1797], ["C", 0.1667, 0.8333, 0.1797], ["C", 0.0, 0.0, 0.1797], ["C", 0.1667, 0.3333, 0.1797], ["C", 0.3333, 0.6667, 0.1797], ["C", 0.3333, 0.1667, 0.1797], ["C", 0.5, 0.5, 0.1797], ["C", 0.6667, 0.8333, 0.1797], ["C", 0.5, 1.0, 0.1797], ["C", 0.6667, 0.3333, 0.1797], ["C", 0.8333, 0.6667, 0.1797], ["C", 0.8333, 0.1667, 0.1797], ["Si", 1.0, 0.5, 0.2213], ["Si", 0.1667, 0.8333, 0.2213], ["Si", 0.0, 0.0, 0.2213], ["Si", 0.1667, 0.3333, 0.2213], ["Si", 0.3333, 0.6667, 0.2213], ["Si", 0.3333, 0.1667, 0.2213], ["Si", 0.5, 0.5, 0.2213], ["Si", 0.6667, 0.8333, 0.2213], ["Si", 0.5, 1.0, 0.2213], ["Si", 0.6667, 0.3333, 0.2213], ["Si", 0.8333, 0.6667, 0.2213], ["Si", 0.8333, 0.1667, 0.2213], ["C", 0.1667, 0.6667, 0.2351], ["C", 0.3333, 0.0, 0.2351], ["C", 0.1667, 0.1667, 0.2351], ["C", 0.3333, 0.5, 0.2351], ["C", 0.5, 0.8333, 0.2351], ["C", 0.5, 0.3333, 0.2351], ["C", 0.6667, 0.6667, 0.2351], ["C", 0.8333, 0.0, 0.2351], ["C", 0.6667, 0.1667, 0.2351], ["C", 0.8333, 0.5, 0.2351], ["C", 0.0, 0.8333, 0.2351], ["C", 0.0, 0.3333, 0.2351], ["H", 0.1667, 0.6667, 0.2586], ["H", 0.3333, 0.0, 0.2586], ["H", 0.1667, 0.1667, 0.2586], ["H", 0.3333, 0.5, 0.2586], ["H", 0.5, 0.8333, 0.2586], ["H", 0.5, 0.3333, 0.2586], ["H", 0.6667, 0.6667, 0.2586], ["H", 0.8333, 0.0, 0.2586], ["H", 0.6667, 0.1667, 0.2586], ["H", 0.8333, 0.5, 0.2586], ["H", 0.0, 0.8333, 0.2586], ["H", 0.0, 0.3333, 0.2586], ["N", 0.7936, 0.9023, 0.8375], ["Si", 0.6581, 0.5151, 0.8758], ["Si", 0.0873, 0.7707, 0.7531], ["N", 0.7678, 0.2722, 0.9154], ["N", 0.1397, 0.6251, 0.6872], ["O", 0.9707, 0.9922, 0.9639], ["O", 0.6699, 0.9885, 0.8821], ["O", 0.3154, 0.4795, 0.9146], ["O", 0.794, 0.1493, 0.7991], ["O", 0.8696, 0.1678, 0.7297], ["O", 0.3225, 0.9704, 0.9161], ["O", 0.8253, 0.1497, 0.6392], ["Si", 0.6186, 0.8632, 0.7552], ["N", 0.6604, 0.6811, 0.6874], ["Si", 0.6687, 0.6871, 0.6501], ["N", 0.9919, 0.4909, 0.9599], ["O", 0.4461, 0.7516, 0.773], ["Si", 0.9908, 0.4747, 0.781], ["O", 0.3326, 0.6338, 0.9654], ["Si", 0.1514, 0.4857, 0.8333], ["Si", 0.9679, 0.218, 0.7944], ["O", 0.5091, 0.0105, 0.6397], ["N", 0.1586, 0.5687, 0.8005], ["Si", 0.2129, 0.5373, 0.7057], ["N", 0.3781, 0.5767, 0.6889], ["Si", 0.3247, 0.1099, 0.9297], ["N", 0.6825, 0.8905, 0.9605], ["Si", 0.2491, 0.2118, 0.8441], ["Si", 0.8215, 0.4923, 0.7284], ["Si", 0.2655, 0.6824, 0.775], ["O", 0.2818, 0.1373, 0.7757], ["Si", 0.6474, 0.7954, 0.8138], ["Si", 0.8205, 0.6614, 0.929], ["O", 0.5846, 0.37, 0.7877], ["N", 0.012, 0.3386, 0.7663], ["B", 0.9974, 0.2945, 0.7361], ["Si", 0.6154, 0.059, 0.7942], ["O", 0.1621, 0.8343, 0.7229], ["O", 0.7347, 0.3112, 0.733], ["O", 0.052, 0.314, 0.8234], ["O", 0.0272, 0.1049, 0.7925], ["Si", 0.3652, 0.4663, 0.6592], ["O", 0.4081, 0.3642, 0.6782], ["N", 0.587, 0.9262, 0.8194], ["N", 0.5057, 0.5573, 0.6361], ["O", 0.3377, 0.1607, 0.6372], ["N", 0.0329, 0.5245, 0.8543], ["N", 0.365, 0.3319, 0.8203], ["Si", 0.7698, 0.0238, 0.6646], ["O", 0.0048, 0.9697, 0.8755], ["O", 0.0145, 0.987, 0.6357], ["N", 0.5405, 0.6172, 0.8173], ["Si", 0.6401, 0.3318, 0.926], ["N", 0.1897, 0.2514, 0.8745], ["O", 0.4736, 0.494, 0.9631], ["Si", 0.0938, 0.7062, 0.8512], ["Si", 0.8794, 0.8322, 0.8581], ["N", 0.9832, 0.8143, 0.686], ["O", 0.2832, 0.6292, 0.6361], ["Si", 0.8405, 0.9516, 0.9403], ["O", 0.3461, 0.8975, 0.6872], ["N", 0.8154, 0.5218, 0.6913], ["N", 0.1763, 0.1149, 0.6847], ["Si", 0.7087, 0.1445, 0.7254], ["N", 0.5401, 0.7438, 0.7271], ["Si", 0.7209, 0.0153, 0.8474], ["O", 0.4731, 0.1668, 0.6843], ["Si", 0.7259, 0.473, 0.8093], ["N", 0.4807, 0.9593, 0.9629], ["O", 0.9718, 0.6756, 0.9179], ["N", 0.687, 0.3324, 0.9617], ["N", 0.979, 0.5757, 0.7528], ["O", 0.8167, 0.6501, 0.9642], ["O", 0.8491, 0.1938, 0.9662], ["O", 0.0861, 0.1224, 0.7375], ["Si", 0.0808, 0.6547, 0.9403], ["N", 0.1629, 0.801, 0.6438], ["N", 0.3076, 0.5112, 0.8487], ["Si", 0.3375, 0.9783, 0.8298], ["Si", 0.8223, 0.7412, 0.7685], ["Si", 0.8165, 0.6848, 0.6995], ["B", 0.5273, 0.665, 0.7], ["Si", 0.841, 0.3256, 0.9504], ["O", 0.7417, 0.6881, 0.8707], ["N", 0.2641, 0.8165, 0.843], ["N", 0.8538, 0.419, 0.8064], ["N", 0.7245, 0.8277, 0.7769], ["O", 0.177, 0.1072, 0.9204], ["N", 0.6969, 0.8596, 0.6419], ["Si", 0.1631, 0.8046, 0.6871], ["Si", 0.3374, 0.8483, 0.9361], ["O", 0.2148, 0.6885, 0.9187], ["N", 0.1802, 0.803, 0.9618], ["N", 0.7156, 0.4394, 0.8479], ["N", 0.7843, 0.6361, 0.7368], ["N", 0.0097, 0.8666, 0.7673], ["Si", 0.3265, 0.4374, 0.8812], ["Si", 0.3485, 0.1972, 0.6717], ["O", 0.7979, 0.6368, 0.7968], ["N", 0.9149, 0.0423, 0.6849], ["N", 0.9738, 0.5043, 0.6385], ["N", 0.6128, 0.0229, 0.7557], ["Si", 0.0645, 0.1087, 0.8974], ["B", 0.412, 0.6838, 0.7431], ["Si", 0.0178, 0.9724, 0.6705], ["O", 0.338, 0.1475, 0.9642], ["N", 0.4761, 0.1017, 0.8079], ["Si", 0.4925, 0.03, 0.6747], ["O", 0.216, 0.3592, 0.6398], ["N", 0.6549, 0.0585, 0.6906], ["O", 0.4826, 0.8329, 0.9235], ["B", 0.5575, 0.897, 0.9486], ["N", 0.7964, 0.6399, 0.6385], ["O", 0.6866, 0.3517, 0.6386], ["Si", 0.4247, 0.2384, 0.7965], ["Si", 0.8508, 0.3849, 0.8446], ["Si", 0.3281, 0.4916, 0.9503], ["N", 0.912, 0.1017, 0.913], ["Si", 0.1045, 0.0552, 0.7674], ["Si", 0.8201, 0.4997, 0.6535], ["O", 0.4739, 0.2408, 0.9151], ["O", 0.2497, 0.0626, 0.8394], ["O", 0.4827, 0.4491, 0.8749], ["O", 0.1875, 0.35, 0.9643], ["N", 0.0993, 0.3475, 0.7111], ["B", 0.4177, 0.5019, 0.8275], ["Si", 0.0717, 0.1704, 0.7036], ["Si", 0.7933, 0.1526, 0.8945], ["O", 0.2281, 0.8112, 0.7747], ["N", 0.2637, 0.6058, 0.741], ["Si", 0.1424, 0.6331, 0.6499], ["N", 0.8125, 0.2119, 0.8572], ["O", 0.9792, 0.7592, 0.8465], ["O", 0.8213, 0.8112, 0.9215], ["N", 0.6965, 0.5017, 0.9117]]}, "definitions": "The barrier for holes is the channel's valence edge less the insulator's, and that for electrons is the insulator's conduction edge less the channel's. By our own rule, the glass's valence edge passes over one filled level for every 20 anions, which in oxides usually puts it 0.2 to 0.7 eV under the highest, and with nitrogen can put it further. Its conduction edge passes over up to as many empty levels that are spread over fewer than ten atoms.", "run_times": ["r²SCAN and HSE06 on the channel's crystal (8 atoms): 8 s on 16 vCPUs (Intel Xeon).", "melt, quench and vibrations of the glass with PET-MAD, 6 runs (128 atoms): 1,147 to 2,324 s each on 4 vCPUs (AMD EPYC, Intel Xeon).", "r²SCAN relaxation of the glass in the DFT code, 6 runs (128 atoms): 205 to 274 s each on 16 vCPUs (AMD EPYC, Intel Xeon).", "levels of the glass in the DFT code, once with HSE06 and twice with dielectric-dependent PBE0, 6 runs (128 atoms): 194 to 279 s each on 16 vCPUs (AMD EPYC, Intel Xeon).", "melt and quench of the insulator on the channel with PET-MAD, 10 runs (303 atoms): 920 to 2,549 s each on 16 vCPUs (AMD EPYC, Intel Xeon).", "r²SCAN relaxation of the stack in the DFT code, 10 runs (399 atoms): 136 to 517 s each on 16 vCPUs (AMD EPYC, Intel Xeon)."]}